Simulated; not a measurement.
{"guest": "S", "face": "C54-TiSi₂(131)", "about": "S on the face and between the atoms under it. That bears on whether it gathers at the face of a growing film of TiSi2, or is buried in it. The face was cut from the crystal with a = 4.81, b = 8.27, c = 8.54 Å, with Si and Ti outermost.", "coverage": "1 S atom in the cell, or 1.4 on each nm²", "method": "Plane-wave PAW DFT in VASP 6.6.1, with its usual datasets at 450 eV. rev-vdW-DF2 made the structures, from the proposals of the learned potential PET-MAD. RPBE, BEEF-vdW and r²SCAN+rVV10 are single points on those, with all lengths scaled to each one's own lattice. The face is an ideal one, in a small cell with no other defect, and energies are electronic unless they say otherwise. The slab is Ti20Si40, 9.8 Å thick with its lowest 18 atoms held, in a cell of 0.74 nm² by 23.3 Å. Its k-mesh is 3×2 shifted for structures and 4×4 shifted for energies, which are extrapolated from a Gaussian smearing of 0.2 eV, and have a dipole correction. The slab's runs have no spin, and each state was tested for a magnet from one start in rev-vdW-DF2. Against rev-vdW-DF2's, lengths are +0.7% in RPBE, -0.1% in BEEF-vdW, -0.4% in r²SCAN+rVV10. A depth is measured from the surface that a ball of radius 4 Å traces as it rolls over the film's nuclei. An atom is on the face where that is negative, shallow down to 2.15 Å, and deep from there to 4.3 Å.", "search": "PET-MAD relaxed 224 starts of the atom, on the face and under it, and found 18 minima that leave the other atoms on their sites. DFT relaxed the lowest few of each zone, and also started in up to three shallow holes where PET-MAD has no minimum. A zone's state is the lowest that ended there. Any structure in which whole planes of the film had slid was set aside, even if lower, since these values are for the unfaulted film. PET-MAD then tried 79 bands between near minima, and 48 pushes of the atom. A top is the highest saddle that DFT converged on the lowest route that was found between two states, and was followed down on both sides. A route may begin at any site on the face whose depth is less than −0.8 Å, since moves along the face are taken to be easier. A lower state or route may exist, and a hop this near the face needn't have the bulk's barrier. Last, as a test, each buried state with a film atom over 0.6 Å off its clean site was shaken at random, by about 0.08 Å an atom, and relaxed again. One such shake can miss an unstable state.", "known_errors": ["Our check against measurements, mostly quoted ones, had only lone atoms in pure metals, with no halogen and only two on a lattice site. It added the interstitials' zero-point energies. For the deepest H's energy against the enthalpy of solution in the bulk, in 14 cases (H), rev-vdW-DF2 was off by a mean 0.11 eV (24% of their mean size), and by 21% in the changes between them, which met our mark. The first figure is 42% in RPBE, 52% in BEEF-vdW and 23% in r²SCAN+rVV10. For the face's state against the deepest, beside the enthalpy of segregation, in 15 cases (C, S, Si and H), rev-vdW-DF2 was off by a mean 0.29 eV (23% of their mean size), and by 56% in the changes between them, which missed our mark. The first figure is 25% in RPBE, 25% in BEEF-vdW and 30% in r²SCAN+rVV10. Those on a lattice site were off by 0.70 eV (50%) and 0.75 eV (79%), against measurements that we had marked beforehand as weak.", "For the barriers against measured ones, most of which are of diffusion in the bulk and were set beside the inner hop's, in 15 cases (C, H, N and O), rev-vdW-DF2 was off by a mean 0.24 eV (18% of their mean size), and by 34% in the changes between them, which missed our mark. The first figure is 17% in RPBE, 19% in BEEF-vdW and 19% in r²SCAN+rVV10.", "In random samples, the differences between a case's states and tops moved by a mean 0.01 eV (1% of their mean size) and at most 0.10 eV, in 174 cases, with two more k-points each way in rev-vdW-DF2. Lone atoms' formation energies then moved by a mean 0.01 eV (1% of their mean size) and at most 0.14 eV, in 171 cases. The Bader charges' grid wasn't tested.", "Our DFT code, a second code with its own datasets, differed on the energies between states and tops by a mean 0.02 eV (1% of their mean size) and at most 0.14 eV, in 122 cases, and in r²SCAN+rVV10 by a mean 0.02 eV (1% of their mean size) and at most 0.15 eV, in 122 cases. It didn't repeat the formation energies.", "On lattice sites, a larger slab moved those differences in rev-vdW-DF2 by a mean 0.11 eV (13% of their mean size) and at most 0.53 eV, in 18 cases, and the formation energies by a mean 0.09 eV (5% of their mean size) and at most 0.59 eV, in 20 cases.", "Between the atoms, a larger slab moved those differences in rev-vdW-DF2 by a mean 0.08 eV (4% of their mean size) and at most 0.37 eV, in 9 cases, and the formation energies by a mean 0.05 eV (4% of their mean size) and at most 0.20 eV, in 9 cases.", "With three times the starts, on the same potential, 1 of 119 states and 1 of 15 tops were new or over 0.05 eV lower."], "states": {"on the face": {"formation_energy_eV": {"from": "H2S less H2, in the gas", "rev-vdW-DF2": -2.36, "RPBE": -1.9, "BEEF-vdW": -2.23, "r²SCAN+rVV10": -2.4, "range": "0.50 eV, 22% of their mean size", "signs": "agree"}, "in_rev-vdW-DF2": {"depth_Å": -2.03, "height_over_the_clean_face's_outermost_atoms_Å": 1.48, "nearest_neighbours_Å": {"Si": [2.17], "Ti": [2.47, 2.49]}, "bader_charge_e": -1.12, "largest_move_of_a_film_atom_Å": 0.17, "strain_energy_of_the_film_without_its_guests_on_the_structures_mesh_eV": 0.16, "wavenumbers_cm-1": "176 196 342", "it_and_its_neighbours_Å": "S 0.00 0.00 1.48; Si -1.05 -1.08 -0.08; Ti -0.24 1.37 -0.56; Ti 1.76 -0.95 -0.01"}}, "shallow": "No minimum was found that leaves the other atoms on their sites. DFT's starts there ended 4 with one of the film's atoms moved by over 1.5 Å. The lowest structure at that depth, with one of the film's atoms moved by over 1.5 Å, lies +1.00 eV from the state on the face, in rev-vdW-DF2 on the structures' mesh.", "deep": {"formation_energy_eV": {"from": "H2S less H2, in the gas", "rev-vdW-DF2": 2.42, "RPBE": 3.05, "BEEF-vdW": 2.95, "r²SCAN+rVV10": 2.8, "range": "0.63 eV, 22% of their mean size", "signs": "agree"}, "energy_over_that_on_the_face_eV": {"rev-vdW-DF2": 4.78, "RPBE": 4.95, "BEEF-vdW": 5.18, "r²SCAN+rVV10": 5.2, "range": "0.42 eV, 8% of their mean size", "signs": "agree"}, "in_rev-vdW-DF2": {"depth_Å": 3.55, "height_over_the_clean_face's_outermost_atoms_Å": -3.51, "nearest_neighbours_Å": {"Ti": [2.22, 2.25], "Si": [2.38, 2.41, 2.58]}, "bader_charge_e": -1.16, "largest_move_of_a_film_atom_Å": 1.31, "strain_energy_of_the_film_without_its_guests_on_the_structures_mesh_eV": 3.52, "wavenumbers_cm-1": "135 173 475", "it_and_its_neighbours_Å": "S 0.00 0.00 -3.51; Ti 0.00 1.81 -4.78; Ti 0.02 -1.47 -1.80; Si 1.55 -0.24 -5.29; Si -1.50 -0.32 -5.36; Si 1.63 0.87 -1.70"}}}, "barriers": {"rates": "By transition-state theory for one atom, at kT/h over the highest in free energy of the top and the two states, with no tunnelling or count of equivalent paths. Only that atom vibrates, harmonically and as in rev-vdW-DF2, with modes under 50 cm⁻¹ raised to that. At a top it has the two modes across its own motion.", "°C": [200, 300, 400], "from the face to the deep state": {"route": "PET-MAD's route has 5 saddles, of which DFT tried the highest 4. DFT tried the tops of 3 routes.", "inward": {"barrier_eV": {"rev-vdW-DF2": 5.04, "RPBE": 5.23, "BEEF-vdW": 5.41, "r²SCAN+rVV10": 5.46, "range": "0.42 eV, 8% of their mean size"}, "rev-vdW-DF2_zero_point_change_to_the_top_eV": -0.01, "rev-vdW-DF2_prefactor_at_300_°C_per_s": "3.8e+12", "log10_rate_constant_per_s": {"rev-vdW-DF2": [-41.1, -31.7, -25.1], "RPBE": [-43.0, -33.3, -26.5], "BEEF-vdW": [-45.0, -34.9, -27.9], "r²SCAN+rVV10": [-45.5, -35.3, -28.2], "range": [4.4, 3.6, 3.1]}}, "outward": {"no_single_barrier_or_rate": "In rev-vdW-DF2 on the structures' mesh, the route passes a minimum 0.26 eV under this state, at a depth of 2.9 Å, from which it has to climb 0.54 eV. That minimum would hold the atom, and the top's height wouldn't give the time that this way takes.", "top_over_this_state_eV": {"rev-vdW-DF2": 0.26, "RPBE": 0.28, "BEEF-vdW": 0.23, "r²SCAN+rVV10": 0.25, "range": "0.05 eV, 20% of their mean size"}}, "top_in_rev-vdW-DF2": {"depth_Å": 2.87, "height_over_the_clean_face's_outermost_atoms_Å": -2.92, "nearest_neighbours_Å": {"Si": [2.2, 2.47, 2.52], "Ti": [2.47, 2.5]}, "bader_charge_e": -1.22, "largest_move_of_a_film_atom_Å": 1.97, "strain_energy_of_the_film_without_its_guests_on_the_structures_mesh_eV": 4.38, "wavenumbers_cm-1": "230 339", "it_and_its_neighbours_Å": "S 0.00 0.00 -2.92; Si 2.20 0.01 -2.84; Ti -1.45 -0.49 -0.98; Si -0.41 -1.71 -4.66; Ti 1.00 -2.20 -2.28; Si 0.49 0.76 -5.27"}, "minima_on_its_two_sides_in_rev-vdW-DF2": {"outer": {"is": "with one of the film's atoms moved by over 1.5 Å", "depth_Å": 2.82, "eV_against_the_top_on_the_structures_mesh": -0.18}, "inner": {"is": "with one of the film's atoms moved by over 1.5 Å", "depth_Å": 2.92, "eV_against_the_top_on_the_structures_mesh": -0.54}}}}, "doubts": ["Some of these results are doubtful; see the notes after them."], "notes_on_the_results": {"doubts": ["The deep state has one of the film's atoms 1.3 Å off its site, so its energy includes that rearrangement.", "The deep state isn't the lowest that was found. A structure with one of the film's atoms moved by over 1.5 Å lies 3.45 eV lower, in rev-vdW-DF2 on the structures' mesh, and such structures weren't sought for themselves.", "The top before the deep state has a minimum on its inner side that lies 0.26 eV under that side's state, so the barrier from there is that much higher.", "The top before the deep state is mainly a motion of other atoms than the one that goes in, so its prefactors are rough."]}, "run_times": ["rev-vdW-DF2 single points on a crystal at several volumes in VASP (6 atoms): 784 s on 16 vCPUs (AMD EPYC).", "RPBE single points on a crystal at several volumes in VASP (6 atoms): 281 s on 16 vCPUs (AMD EPYC).", "BEEF-vdW single points on a crystal at several volumes in VASP (6 atoms): 917 s on 16 vCPUs (AMD EPYC).", "r²SCAN+rVV10 single points on a crystal at several volumes in VASP (6 atoms): 1,004 s on 16 vCPUs (AMD EPYC).", "a search with the learned potential PET-MAD, 5 runs (60 to 61 atoms): 34 to 3,842 s each on 16 vCPUs (AMD EPYC, Intel Xeon).", "rev-vdW-DF2 relaxation of a slab in VASP, with the learned potential PET-MAD choosing the steps, 13 runs (60 to 61 atoms): 446 to 5,348 s each on 16 vCPUs (AMD EPYC, Intel Xeon).", "rev-vdW-DF2 single point on a slab in VASP, with Bader's charges by critic2, 4 runs (60 to 61 atoms): 576 to 3,714 s each on 16 vCPUs (AMD EPYC, Intel Xeon).", "RPBE, BEEF-vdW and r²SCAN+rVV10 single points on a slab in VASP, 4 runs (60 to 61 atoms): 2,307 to 4,779 s each on 16 vCPUs (AMD EPYC).", "rev-vdW-DF2 test for spin in VASP (60 atoms): 1,679 s on 16 vCPUs (Intel Xeon).", "rev-vdW-DF2 test for spin, force constants of a guest, and single point without it in VASP, 3 runs (61 atoms): 1,404 to 7,506 s each on 16 vCPUs (AMD EPYC, Intel Xeon).", "rev-vdW-DF2 search for a saddle in VASP, with the learned potential PET-MAD choosing the steps, 6 runs (61 atoms): 1,215 to 5,121 s each on 16 vCPUs (AMD EPYC, Intel Xeon).", "rev-vdW-DF2 relaxations from a saddle's two sides in VASP, with the learned potential PET-MAD choosing the steps (61 atoms): 1,851 s on 16 vCPUs (Intel Xeon).", "rev-vdW-DF2 relaxation of a molecule, and its single points in four functionals, in VASP, 2 runs (2 to 3 atoms): 132 to 206 s each on 16 vCPUs (AMD EPYC)."]}